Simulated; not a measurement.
{"formula": "Ni3Pt3Al2", "space_group": "Pmmm", "property": "plasma frequency and Fermi velocity", "method": {"name": "r²SCAN", "program": "The DFT code and BoltzTraP2 26.3.1", "known_error": "In our tests on 28 metals, its plasma frequencies missed the measured ones by 13% in the median and were mostly too high, most of all in the magnets Fe and FeSn, at 1.7 and 2.6 times the measured."}, "notes": ["BoltzTraP2 interpolated the bands from 810 irreducible k-points. The sums over the Fermi surface are at 300 K, without spin–orbit coupling. The plasma frequency is Drude's, unscreened. All electrons are taken to have one mean free path λ, which isn't calculated. Correlations that make electrons heavier are left out.", "These are the figures of the magnetic order that is given, and can change much with that order.", "The remaining notes are on the crystal's structure and ground state.", "r²SCAN can give a metal moments that are too large, or that the real one lacks, and can choose the wrong order."], "structure": {"cell": {"a": 3.787, "b": 3.839, "c": 7.139}, "sites": [["Ni", "1a", 0, 0, 0], ["Ni", "2s", 0.5, 0, 0.2427], ["Pt", "1c", 0, 0, 0.5], ["Pt", "1f", 0.5, 0.5, 0], ["Pt", "1h", 0.5, 0.5, 0.5], ["Al", "2r", 0, 0.5, 0.2453]], "relaxed_in": "r²SCAN", "starting_structure": "a calculated one from the Alexandria database"}, "values": {"plasma_frequency_eV": 4.07, "rms_fermi_velocity_1e5_m_per_s": 4.37, "resistivity_times_mean_free_path_1e-16_ohm_m2": 14.3, "lowest_plasma_frequency_eV": 3.95, "highest_plasma_frequency_eV": 4.3, "resistivity_times_mean_free_path_along_best_axis_1e-16_ohm_m2": 13.7, "resistivity_times_mean_free_path_along_worst_axis_1e-16_ohm_m2": 14.8, "spin_polarisation_of_current_percent": 3}, "ground_state": {"method": "r²SCAN", "program": "dft", "energy_above_hull_meV_per_atom": 16, "magnetic_order": "ferromagnetic"}, "notes_on_the_results": {"notes": ["The plasma frequency is 4.30 eV along c, 3.95 along a and 3.95 along b, with a root mean square of 4.07.", "The resistivity times λ is 13.7 × 10⁻¹⁶ Ω m² along c, 14.4 along b and 14.8 along a, with a harmonic mean of 14.3.", "The mean plasma frequency is 2.92 eV for the majority spin and 2.84 eV for the minority spin, which add in squares. In these sums the two spins have 0.10 and 0.33 states per eV and atom, with root-mean-square velocities of 6.35 and 3.50 × 10⁵ m/s. With one relaxation time, the current's spin polarisation is 3%, in favour of the majority spin."]}, "run_times": {"this_property": ["r²SCAN single point with band energies, 6 runs (8 atoms, 924 k-points, spin-polarised): from 15 s to 27 s (both of those: bands at 320 k-points) on 16 vCPUs (AMD EPYC), summing to 1.9 min.", "BoltzTraP2, band interpolation and Boltzmann transport, 3 runs (8 atoms, 13 bands): from 7 s (135 irreducible k-points) to 13 s (810 irreducible k-points) on 4 vCPUs (AMD EPYC), summing to 29 s.", "Together these used 32 vCPU-minutes."]}}